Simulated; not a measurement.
{"formula": "HfN", "space_group": "Fm-3m", "property": "Bader charges", "method": {"name": "r²SCAN, with Bader's analysis of the density", "program": "our DFT code", "known_error": "In our tests on over 100 crystals, our DFT code's and VASP's mean charges of an element differed by 0.01 e in the median, and by about 0.3 e at most, in perchlorates, where our DFT code's match a calculation with all the electrons."}, "notes": ["A Bader charge is not an oxidation state: in a salt it's usually smaller, and in an alloy it also counts how the atoms share the space.", "Our own script averages the atoms' charges, and gives any maximum of the density on a bond between two like atoms of a non-metal or metalloid to those atoms.", "Electrons between the atoms, as in an electride, count as an atom's unless the density has a maximum there.", "The values leave out spin–orbit coupling.", "The remaining notes are on the crystal's structure and ground state.", "A real form can lie above another if it is made at high pressure or temperature. DFT can also misrank two forms, as r²SCAN puts rutile above anatase, and hcp Co above bcc."], "caution": "The crystal's structure or ground state is in some doubt; see the notes after the results.", "structure": {"cell": {"a": 4.525}, "sites": [["Hf", "4a", 0, 0, 0], ["N", "4b", 0.5, 0.5, 0.5]], "relaxed_in": "r²SCAN", "starting_structure": "a measured one from the Crystallography Open Database"}, "values": {"mean_charges_e": {"Hf": 2.03, "N": -2.03}, "mean_basin_volumes_Å3": {"Hf": 11.1, "N": 12.1}}, "ground_state": {"method": "r²SCAN", "program": "our DFT code", "energy_above_hull_meV_per_atom": 39, "magnetic_order": "none"}, "notes_on_the_results": {"notes": ["The remaining notes are on the crystal's structure and ground state.", "The crystal lies 39 meV per atom above another structure of this formula, one from OQMD in space group P6_3/mmc."]}, "run_times": {"this_property": ["Our DFT code, r²SCAN single point with Bader charges (2 atoms, 21×21×21 k-mesh): 2 s on 4 vCPUs (AMD EPYC)."]}}